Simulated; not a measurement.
{"formula": "Ca2Au4Al3", "space_group": "Cmce", "property": "plasma frequency and Fermi velocity", "method": {"name": "r²SCAN", "program": "The DFT code and BoltzTraP2 26.3.1", "known_error": "In our tests on 28 metals, its plasma frequencies missed the measured ones by 13% in the median and were mostly too high, most of all in the magnets Fe and FeSn, at 1.7 and 2.6 times the measured."}, "notes": ["BoltzTraP2 interpolated the bands from 1881 irreducible k-points. The sums over the Fermi surface are at 300 K, without spin–orbit coupling. The plasma frequency is Drude's, unscreened. All electrons are taken to have one mean free path λ, which isn't calculated. Correlations that make electrons heavier are left out."], "structure": {"cell": {"a": 5.814, "b": 15.727, "c": 7.678}, "sites": [["Ca", "8f", 0, 0.1044, 0.4049], ["Au", "8e", 0.25, 0.4387, 0.25], ["Au", "8f", 0, 0.1822, 0.0283], ["Al", "4a", 0, 0, 0], ["Al", "8e", 0.25, 0.2703, 0.25]], "relaxed_in": "r²SCAN", "starting_structure": "a calculated one from the Alexandria database"}, "values": {"plasma_frequency_eV": 4.22, "rms_fermi_velocity_1e5_m_per_s": 6.02, "resistivity_times_mean_free_path_1e-16_ohm_m2": 17.8, "lowest_plasma_frequency_eV": 3.78, "highest_plasma_frequency_eV": 4.48, "resistivity_times_mean_free_path_along_best_axis_1e-16_ohm_m2": 16.4, "resistivity_times_mean_free_path_along_worst_axis_1e-16_ohm_m2": 21.2}, "ground_state": {"method": "r²SCAN", "program": "dft", "energy_above_hull_meV_per_atom": 25, "magnetic_order": "none"}, "notes_on_the_results": {"notes": ["The plasma frequency is 4.48 eV along b, 4.38 along c and 3.78 along a, with a root mean square of 4.22. On their own k-mesh, these sums have 0.37 states per eV and atom at the Fermi level.", "The resistivity times λ is 16.4 × 10⁻¹⁶ Ω m² along b, 16.6 along c and 21.2 along a, with a harmonic mean of 17.8."]}, "run_times": {"this_property": ["r²SCAN single point with band energies, 11 runs (18 atoms, 144 k-points): from 17 s (bands at 50 k-points) to 56 s (bands at 707 k-points) on 16 vCPUs (AMD EPYC), summing to 6.5 min.", "BoltzTraP2, band interpolation and Boltzmann transport, 5 runs (18 atoms): from 4 s (8 bands, 50 irreducible k-points) to 29 s (10 bands, 1,881 irreducible k-points) on 4 vCPUs (AMD EPYC), summing to 51 s.", "Together these used 1.8 vCPU-hours."]}}